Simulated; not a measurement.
{"formula": "PrZn3", "space_group": "Pnma", "property": "optical response and colour of a metal", "method": {"name": "r²SCAN", "program": "our DFT code", "known_error": "In our tests on 21 metals, its reflectance near 633 nm missed the measured one by 4 percentage points in the median, but by 19 to 28 in copper, TiN and AuAl₂, and in an earlier test by 38 in VN."}, "notes": ["The spectrum is that of independent particles, without local fields or spin–orbit coupling. The free electrons' damping isn't calculated, but taken as 0.1 eV. The transitions between bands are smeared by 0.1 eV, and their lifetimes, which would smooth peaks and dips, are left out.", "A reflectance is a flat surface's at normal incidence, and the colour is that of its mirror reflection in daylight. They and ε are means over polarisations. The film is free-standing and has that mean ε, and the sunlight is AM1.5G. The sphere is far smaller than the wavelength, and a value for a range is a mean over photon energy. The dip is the lowest clear local minimum from 390 to 750 nm, and its place is only rough.", "The 4f electrons of Pr are held in the core, so every transition from or to them is missing.", "The lowest plasmon is taken as the first energy at which ε₁ rises through zero with an ε₂ under 2, or under 5 if that zero is sharp. The strongest peak of energy loss can lie far higher. Over 8 eV ε₁ often grazes zero, so the plasmon can be many eV wide, and another zero could have counted. Its energy hasn't been tested against measurement.", "The remaining notes are on the crystal's structure and ground state.", "Pr is calculated as trivalent, with its 4f electrons held in the core, so their moment and levels are left out. Its PAW file is pslibrary's, regenerated with an added f projector that was set by agreement with VASP."], "values": {"unscreened_plasma_energy_of_free_electrons_eV": 3.2, "least_unscreened_plasma_energy_over_polarisations_eV": 3.06, "polarisation_of_plasmon_and_onset": "none, as they are those of the mean ε", "lowest_plasmon_eV": 12.57, "interband_onset_eV": null, "reflectance_percent": {"450 nm": 55, "550 nm": 54, "633 nm": 56, "650 nm": 56}, "permittivity_at_633_nm": {"ε1": -0.57, "ε2": 23}, "dip_in_reflectance": {"wavelength_nm": 500, "reflectance_percent": 53}, "interband_ε2": {"0.5 eV": 55, "0.75 eV": 49, "1 eV": 44, "1.25 eV": 31, "1.5 eV": 24, "2 eV": 23, "3 eV": 16, "5 eV": 6.7}, "plasmonic_quality_−ε1/ε2_at_633_nm": 0.02, "colour_CIELAB": {"L*": 79, "a*": 3, "b*": -1, "C*": 3}, "sunlight_absorbed_by_an_opaque_piece_percent": 41, "daylight_through_a_10_nm_film_percent": 22, "width_of_hyperbolic_range_eV": 0.0, "absorption_of_a_small_sphere_in_water_um2_per_um3": {"400 to 700 nm": 13, "700 to 1350 nm": 5.1}, "mean_interband_ε2_from_800_to_2500_nm": 40}, "structure": {"cell": {"a": 6.709, "b": 4.534, "c": 10.319}, "sites": [["Pr", "4c", 0.2216, 0.25, 0.1508], ["Zn", "4c", 0.0918, 0.25, 0.8517], ["Zn", "4c", 0.2663, 0.25, 0.4501], ["Zn", "4c", 0.4645, 0.25, 0.8875]], "relaxed_in": "r²SCAN", "starting_structure": "a calculated one from the Materials Project"}, "ground_state": {"method": "r²SCAN", "program": "our DFT code", "energy_above_hull_meV_per_atom": 15, "magnetic_order_without_4f_moments": "none"}, "notes_on_the_results": {"notes": ["The free electrons' plasma energy is 3.20 eV (3.2 along a, 3.1 along b and 3.4 along c). The mean ε₁ first rises through zero at 0.70 eV, but with an ε₂ of 53 that is too damped to count as a plasmon. The lowest zero that is sharp, or has little loss, is the plasmon at 12.57 eV.", "The mean ε₂ of the transitions between bands is already over 1 at 0.3 eV, the lowest energy that is looked at, so no onset is given. A clear window, in which it stays under 1 just above the plasmon, is looked for only where the plasmon lies under 5 eV.", "At 633 nm, depending on the polarisation, it reflects 56% along a, 51% along b and 60% along c, a contrast of 9 points.", "The absorption of a small sphere of it in water has no strong, clear peak between 0.5 and 5 eV, but rises to 75 μm² per μm³ by 5 eV. The sphere's plasmon needs ε₁ near −3.5 and a small ε₂.", "From 2.12 eV to 3.31 eV, ε₁ is negative for one polarisation and positive for another, and that is the widest of several such stretches. But to count as hyperbolic it has to be larger in size than ε₂ in both, and no such range is 0.05 eV wide. Within that stretch it comes nearest at 2.55 eV, where ε is −0.28 + 21i along a, 5.9 + 14i along b and −7.6 + 18i along c."]}, "run_times": {"this_property": ["Our DFT code, r²SCAN single point with independent-particle optics (16 atoms, 210 k-points, 111 empty bands): 24 min on 16 vCPUs (AMD EPYC)."]}}